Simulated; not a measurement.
{"formula": "NaAl11O17", "space_group": "P6_3/mmc", "property": "the elastic constants, and the bulk, shear and Young's moduli", "method": {"name": "small strains, starting from the crystal as relaxed in BEEF-vdW", "program": "VASP 6.6.1", "run_in": "BEEF-vdW", "as_run": ["VASP strained the relaxed crystal, in BEEF-vdW."], "in_general": "The cell is strained slightly along each independent direction, its atoms are relaxed, and the elastic constants are read from the stresses, in the ground state's own method and magnetic order. The moduli are Hill's means for a dense polycrystal at 0 K. They say how a perfect crystal gives at first, and nothing of when it yields or breaks. Our DFT code, VASP or ABINIT gives the forces and stresses, and our own scripts fit the constants to them. Outside our DFT code they also relax the atoms, and they correct VASP's stress for its cutoff.", "caveats": ["Real β-alumina has extra Na and O, disordered in its conducting planes. This is the ideal NaAl₁₁O₁₇."]}, "notes": ["VASP strained the relaxed crystal, in BEEF-vdW."], "values": {"bulk_modulus_in_GPa": 151, "shear_modulus_in_GPa": 68, "Young's_modulus_in_GPa": 177}, "structure": {"cell": {"a": 5.658, "c": 22.809}, "sites": [["Na", "2c", "1/3", "2/3", 0.25], ["Al", "2a", 0, 0, 0], ["Al", "4f", "1/3", "2/3", 0.5246], ["Al", "4f", "1/3", "2/3", 0.6756], ["Al", "12k", 0.1676, 0.3352, 0.1071], ["O", "2d", "1/3", "2/3", 0.75], ["O", "4e", 0, 0, 0.1413], ["O", "4f", "1/3", "2/3", 0.0557], ["O", "12k", 0.1574, 0.3148, 0.5497], ["O", "12k", 0.4967, 0.9934, 0.1462]], "relaxed_in": "BEEF-vdW", "starting_structure": "a calculated one from the Materials Project"}, "notes_on_the_results": {"notes": ["Elastic constants in GPa (atoms relaxed under strains of about 1%, x along a and y in the plane of a and b): C₁₁ = 313, C₁₂ = 127, C₁₃ = 62.1, C₃₃ = 253, C₄₄ = 38.1.", "A polycrystal, by Hill's mean: bulk modulus 151 GPa, shear modulus 68.0 GPa, Young's modulus 177 GPa, Poisson's ratio 0.30."]}, "run_times": {"this_calculation": ["The learned potential PET-OMat, finite-difference Hessian to precondition DFT's relaxation, 5 runs (58 atoms): 9 to 41 s each on 4 vCPUs (AMD EPYC), summing to 2.2 min.", "VASP, BEEF-vdW relaxation in a fixed cell for the elastic constants, 5 runs (58 atoms, 50 k-points): from 3.9 min (1 step) to 57 min (9 steps) on 32 vCPUs, summing to 1.7 h.", "Together these used 56 vCPU-hours."]}}